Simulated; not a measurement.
{"formula": "Tl2BaNp3O12", "space_group": "R-3m", "property": "relaxed structure and formation energy", "method": {"name": "r²SCAN", "program": "dft", "known_error": "On compounds of Pa to Cm in our tests, with or without rVV10, it missed over 50 measured formation enthalpies by 0.07 to 0.08 eV per atom and 147 volumes by 2.2% on average."}, "notes": ["A learned potential took the relaxation's first steps, and DFT finished it. No distortion of lower symmetry was looked for, except any that an order of spins or orbitals brings, so the crystal may be unstable against one.", "The values with spin–orbit coupling rest on a further run, with no atom moved and the spins started along c. All the others leave it out. With Pa to Cm we haven't tested the coupling's effect on the formation energy against measurement, and it can differ much between functionals and between programs.", "The hull is built from a list of measured and predicted phases of these elements, in the same method. Most of those were relaxed by a learned potential and then loosely by DFT, which in a few left the potential's cell as it was.", "In our tests the cohesive energies of Th to Cm missed by up to 1 eV per atom.", "Without spin–orbit coupling, which lowers free atoms of Tl, Pb, Bi and Po, the cohesive energy is too high.", "The states at the Fermi level are averaged over about 0.1 eV.", "A label such as O1 counts that element's sites, in the structure's order.", "Our list of phases has no other structure of this formula, so none was compared.", "A partly filled 5f shell has several states in r²SCAN, and a calculation can end in one that is up to 0.1 eV per atom above the lowest, with another gap and another ranking of the magnetic orders.", "The moments on neptunium are the spins alone, without the orbital moment, which opposes the spin and is usually as large or larger. The real moments on neptunium, and their order, may be quite different, or they may vanish.", "Neptunium has no stable isotope, so this crystal is radioactive.", "r²SCAN can give a metal moments that are too large, or that the real one lacks, and can choose the wrong order."], "caution": "Some of these results are doubtful; see the notes after them.", "structure": {"cell": {"a": 8.049, "c": 17.084}, "sites": [["Tl", "6c", 0, 0, 0.3853], ["Ba", "3a", 0, 0, 0], ["Np", "9d", 0.5, 0, 0.5], ["O", "18h", 0.122, 0.878, 0.1405], ["O", "18h", 0.1379, 0.8621, 0.7281]], "relaxed_in": "r²SCAN", "before_relaxation": {"source": "a calculated one from the Alexandria database", "space_group": "R-3m", "cell": {"a": 8.127, "c": 17.59}, "sites": [["Tl", "6c", 0, 0, 0.3782], ["Ba", "3a", 0, 0, 0], ["Np", "9d", 0.5, 0, 0.5], ["O", "18h", 0.1212, 0.8788, 0.1446], ["O", "18h", 0.1419, 0.8581, 0.7284]]}}, "values": {"formation_energy_eV_per_atom": -2.552, "energy_above_hull_meV_per_atom": 85, "cohesive_energy_eV_per_atom": 5.52, "band_gap_eV": 0.0, "states_at_fermi_level_per_eV_per_atom": 0.6, "unenhanced_sommerfeld_coefficient_mJ_per_K2_per_mol_of_atoms": 1.41, "density_g_per_cm3": 7.53, "volume_Å3_per_atom": 17.75, "magnetic_order": "ferromagnetic", "kind_of_order_is_decided_in_this_method": false, "net_moment_μB_per_formula_unit": 1.0, "formation_energy_with_spin_orbit_eV_per_atom": -2.584, "band_gap_with_spin_orbit_eV": 0.0, "states_at_fermi_level_with_spin_orbit_per_eV_per_atom": 0.54, "dimensions_of_bonding": 3, "is_polar": false, "nearest_neighbours_Å": {"Np–O": 1.84, "Tl–O": 2.73, "Ba–O": 2.92}, "neighbours": {"Tl": "3 O at 2.73 Å [distorted TlO₃ trigonal pyramid]", "Ba": "12 O (6 at 2.92 and 6 at 2.94 Å) [distorted BaO₁₂ icosahedron]", "Np": "6 O (2 at 1.84 and 4 at 2.13 Å, the nearest two 180° apart) [NpO₆ octahedron, uneven bonds, angles 87 to 93°]", "O1": "2 Np at 2.13 Å (142° apart) and 1 Ba at 2.94 Å", "O2": "1 Np at 1.84 Å, 1 Tl at 2.73 Å and 1 Ba at 2.92 Å"}, "shortest_distances_of_other_pairs_Å": {"Ba–Np": 3.68, "Tl–Tl": 3.92}, "lowest_mixture_of_other_formulas": [{"formula": "BaNp2O7", "space_group": "I4_1/amd", "share_of_atoms": 0.556, "formation_energy_eV_per_atom": -3.184, "structure_is_by_analogy": true}, {"formula": "Tl2Np2O7", "space_group": "Imma", "share_of_atoms": 0.306, "formation_energy_eV_per_atom": -2.484, "structure_is_by_analogy": true}, {"formula": "Tl2O3", "space_group": "Ia-3", "share_of_atoms": 0.139, "formation_energy_eV_per_atom": -0.783, "structure_is_from": "the Materials Project"}], "energy_above_that_mixture_meV_per_atom": 85}, "notes_on_the_results": {"notes": ["Through its 3 O, Tl shares corners with 3 Ba and 3 Np. Through its 12 O, Ba shares faces with 6 Np, and corners with 6 Tl. Through its 6 O, Np shares faces with 2 Ba, and corners with 2 Tl and 4 Np (Np–O–Np 142°).", "The formation energy is relative to hcp Tl, bcc Ba, α-Np and O₂ molecules.", "The magnetic order is undecided, since the lowest states are too close to rank with confidence.", "In its magnetic order, a distortion strains the crystal by up to 0.2% and shifts atoms by up to 0.05 Å, which is averaged out in the structure that is given. Before that averaging, 2/3 of Np has 6 O (2 at 1.84, 2 at 2.13 and 2 at 2.16 Å) and 1/3 has 6 O (2 at 1.84 and 4 at 2.11 Å).", "Any gap is under 0.05 eV. Its Fermi level lies less than 0.1 eV above a gap of about 0.5 eV, with 1 electron between them for every 18 atoms, and less than 0.1 eV below a gap of about 0.4 eV, with 1 hole between them for every 18 atoms. r²SCAN puts the filled 5f levels of neptunium too high and the empty ones too low, which can close a gap, and then makes its magnetic order unreliable. Such salts are usually insulators, so the real crystal may well have a gap."]}, "run_times": {"relaxation_and_ground_state": ["The learned potential PET-OMat, first guess at the structure, which DFT may not use (18 atoms): 6 s on 4 vCPUs (AMD EPYC).", "r²SCAN single point, 4 runs (18 atoms): from 38 s (80 k-points, light settings) to 93 s (98 k-points, spin-polarised, light settings) on 4 vCPUs (Intel Xeon), summing to 4.3 min.", "r²SCAN single point, 9 runs (spin-polarised): from 18 s (18 atoms, 3×3×3 k-mesh) to 9.6 min (36 atoms, 40 k-points, light settings) on 16 vCPUs, summing to 20 min.", "r²SCAN relaxation, 6 runs (spin-polarised): from 1.8 min (18 atoms, 7×7×7 k-mesh, 2 steps) to 6.0 min (36 atoms, 60 k-points, 9 steps) on 16 vCPUs, summing to 23 min.", "r²SCAN single point with band energies, 2 runs (18 atoms, 324 k-points, spin-polarised): 2.9 min (bands at 21 k-points) and 2.9 min (bands at 215 k-points) on 16 vCPUs (Intel Xeon).", "r²SCAN single point with density of states (18 atoms, 60 k-points, 480-point k-mesh for the density of states, spin-polarised): 45 s on 16 vCPUs (Intel Xeon).", "r²SCAN+SOC single point with density of states (18 atoms, 60 k-points, 480-point k-mesh for the density of states): 7.9 min on 16 vCPUs (Intel Xeon).", "Together these used 16 vCPU-hours."]}}